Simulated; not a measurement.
{"formula": "Sr2RuSbO6", "space_group": "P2_1/c", "property": "band gap and magnetic moments under pressure", "method": {"name": "r²SCAN, from cells of slightly less and more volume with the shape and atoms relaxed, at 0 K", "program": "dft", "known_error": "In our tests of r²SCAN on nine mostly stiff crystals without moments, the gap's dE/d ln V was on average 1.0 eV from the measured one and its dE/dP 7 meV per GPa, though a soft crystal's error per GPa can be many times that, and those tests say nothing of a magnet's slopes."}, "notes": ["The slopes leave out spin–orbit coupling, which can change them.", "The remaining notes are on the crystal's structure and ground state.", "The magnetic orders were compared without spin–orbit coupling, which is strong on Ru, and can change which is lowest.", "r²SCAN can choose the wrong magnetic order, or give one to a crystal that really has none."], "caution": "Some of these results are doubtful; see the notes after them.", "values": {"gap_slope_with_pressure_meV_per_GPa": -4.1, "gap_slope_with_log_volume_eV": 0.68, "least_direct_gap_slope_with_log_volume_eV": 0.59, "log_moment_slope_with_log_volume": 0.72, "hydrostatic_bulk_modulus_GPa": 166}, "structure": {"cell": {"a": 5.634, "b": 5.679, "c": 9.719, "beta": 125.18}, "sites": [["Sr", "4e", 0.244, 0.0293, 0.7501], ["Ru", "2a", 0, 0, 0], ["Sb", "2d", 0.5, 0, 0.5], ["O", "4e", 0.1874, 0.205, 0.4664], ["O", "4e", 0.2582, 0.7176, 0.4672], ["O", "4e", 0.3186, 0.015, 0.253]], "relaxed_in": "r²SCAN", "starting_structure": "a calculated one from the Alexandria database"}, "ground_state": {"method": "r²SCAN", "program": "dft", "energy_above_hull_meV_per_atom": 73, "band_gap_eV": 0.58, "band_gap_with_spin_orbit_eV": 0.55, "magnetic_order": "antiferromagnetic"}, "notes_on_the_results": {"notes": ["With 2% less and more volume (steps of 0.02 in ln V), and the shape and atoms relaxed, in the same magnetic order, the pressure changes by +3.48 and −3.17 GPa, which is a bulk modulus of 166 GPa. Each 1% of volume changes a by 0.31%, b by 0.38% and c by 0.32%, and the angles too.", "The r²SCAN gap changes by −14 meV when squeezed and by +13 meV when stretched, so dE/d ln V is 0.68 eV and dE/dP is −4.1 meV per GPa.", "The least direct gap changes by −11 meV when squeezed and by +13 meV when stretched, so its dE/d ln V is 0.59 eV and its dE/dP is −3.5 meV per GPa.", "The integral of the spin density's size, which is 0.11 μB per atom, changes by −1.37% when squeezed and by +1.52% when stretched, so d ln m/d ln V is 0.72.", "A slope of under 1 eV in the volume is within the method's error, so even its sign is unsure.", "The remaining notes are on the crystal's structure and ground state.", "Without a U, the gap in r²SCAN of a compound with moments on an open d shell can be several times too narrow."]}, "run_times": {"this_property": ["r²SCAN relaxation in a fixed cell, 9 runs (40 atoms, 80 k-points, spin-polarised): from 55 s (5 steps) to 3.5 min (6 steps) on 16 vCPUs, summing to 16 min.", "r²SCAN single point with band energies, 3 runs (40 atoms, 80 k-points, spin-polarised): from 31 s (bands at 37 k-points) to 96 s (bands at 36 k-points) on 16 vCPUs, summing to 3.1 min.", "Together these used 5.2 vCPU-hours."]}}